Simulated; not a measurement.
{"formula": "RbPbPrBr6", "space_group": "P-31c", "property": "relaxed structure and formation energy", "method": {"name": "r²SCAN+rVV10", "program": "Our DFT code, and our DFT code for spin–orbit coupling"}, "notes": ["A learned potential took the relaxation's first steps, and DFT finished it. No distortion of lower symmetry was looked for, except any that an order of spins or orbitals brings, so the crystal may be unstable against one.", "The values with spin–orbit coupling rest on a further run, with no atom moved. All the others leave it out. In our tests on four compounds of Pb, formation energies lay 0.12 eV per atom below measured enthalpies on average without the coupling, and 0.03 below with it.", "The hull is built from a list of measured and predicted phases of these elements, in the same method. Most of those were relaxed by a learned potential and then loosely by DFT, which in a few left the potential's cell as it was.", "The formation energy is relative to bcc Rb, fcc Pb, double hcp Pr and solid Br₂.", "Our list of phases has no other structure of this formula, so none was compared.", "Pr is calculated as trivalent, with its 4f electrons held in the core, so their moment and levels are left out. Its PAW file is pslibrary's, regenerated with an added f projector that was set by agreement with VASP.", "The gap in r²SCAN+rVV10 is usually too narrow, but the 4f levels that are left out, above all Pr's and Tb's, can really lie inside a wide gap, and make the real one narrower still.", "With spin–orbit coupling a gap in r²SCAN+rVV10 is usually too narrow, so it needn't be nearer the real one than the gap without."], "structure": {"cell": {"a": 7.73, "c": 13.893}, "sites": [["Rb", "2b", 0, 0, 0], ["Pb", "2c", "1/3", "2/3", 0.25], ["Pr", "2d", "2/3", "1/3", 0.25], ["Br", "12i", 0.0098, 0.3771, 0.6282]], "relaxed_in": "r²SCAN+rVV10", "before_relaxation": {"source": "a calculated one from the Alexandria database", "space_group": "P-31c", "cell": {"a": 7.814, "c": 14.903}, "sites": [["Rb", "2b", 0, 0, 0], ["Pb", "2c", "1/3", "2/3", 0.25], ["Pr", "2d", "2/3", "1/3", 0.25], ["Br", "12i", 0.0119, 0.3767, 0.6363]]}}, "values": {"formation_energy_eV_per_atom": -1.726, "energy_above_hull_meV_per_atom": 69, "band_gap_eV": 4.35, "gap_is_direct": false, "least_direct_gap_eV": 4.37, "density_g_per_cm3": 4.22, "volume_Å3_per_atom": 39.94, "magnetic_order_without_4f_moments": "none", "formation_energy_with_spin_orbit_eV_per_atom": -1.693, "band_gap_with_spin_orbit_eV": 3.63, "least_direct_gap_with_spin_orbit_eV": 3.63, "dimensions_of_bonding": 3, "is_polar": false, "nearest_neighbours_Å": {"Pr–Br": 2.92, "Pb–Br": 3.02, "Rb–Br": 3.38}, "neighbours": {"Rb": "6 Br at 3.38 Å [RbBr₆ octahedron, angles 85 to 95°]", "Pb": "6 Br at 3.02 Å [PbBr₆ octahedron, angles 81 to 97°]", "Pr": "6 Br at 2.92 Å [PrBr₆ octahedron, angles 84 to 97°]", "Br": "1 Pr at 2.92 Å, 1 Pb at 3.02 Å and 1 Rb at 3.38 Å"}, "lowest_mixture_of_other_formulas": [{"formula": "RbPb2Br5", "space_group": "I4/mcm", "share_of_atoms": 0.444, "formation_energy_eV_per_atom": -1.324, "structure_is_from": "the Materials Project"}, {"formula": "PrBr3", "space_group": "P6_3/m", "share_of_atoms": 0.333, "formation_energy_eV_per_atom": -2.19, "structure_is_from": "the Materials Project"}, {"formula": "Rb2PrBr5", "space_group": "Pnma", "share_of_atoms": 0.222, "formation_energy_eV_per_atom": -2.143, "structure_is_from": "the Materials Project"}], "energy_above_that_mixture_meV_per_atom": 69}, "notes_on_the_results": {"notes": ["Through its 6 Br, Pb shares edges with 3 Pr. Through its 6 Br, Pr shares edges with 3 Pb. That count leaves out Rb.", "Formation energies here have false steps from one lanthanide to the next. The energy above the hull mostly cancels these steps. These calculations overstate the lanthanides' contraction. In our r²SCAN tests against measured cells, insulators' volumes were typically 2% too large with Pr or Nd and 1 to 2% too small with Dy to Tm, against 0.5% too large with Y, La or Lu.", "No moments survive from a start with parallel spins.", "The band gap is indirect, from a point near k = (0.27, 0.2, 0) to a point near k = (0.37, 0.27, 0.33). At their nearest, the two edges' k-points lie 0.20 Å⁻¹ apart. The least direct gap lies at a point near k = (0.31, 0.24, 0.22). Here k is in the reciprocal axes of the conventional cell.", "The earlier builds can't add it with PAW files that hold 4f electrons in the core. The two runs' gaps are 3.65 eV with the coupling and 4.38 eV without it, and the gap that is given adds that change to the ground state's own."], "on_the_method": {"known_error": "On compounds with a large volume per atom in our tests, it missed measured formation enthalpies by 0.06 eV per atom and volumes by 1.7% on average. Its competing phases and elements may have used any of our builds. Put on one zero, their energies agreed within 0.13 meV per atom in nine of ten, but about one magnetic run in fifty ended in another state."}}, "run_times": {"relaxation_and_ground_state": ["The learned potential PET-OMat, first guess at the structure, which DFT may not use (18 atoms): 14 s on 4 vCPUs (Intel Xeon).", "Our DFT code, r²SCAN+rVV10 single point (18 atoms, 18 k-points, spin-polarised): 41 s on 4 vCPUs (Intel Xeon).", "Our DFT code, r²SCAN+rVV10 relaxation, 3 runs (18 atoms): from 7 s (18 k-points, 2 steps) to 15 s (75 k-points, 2 steps) on 16 vCPUs, summing to 31 s.", "Our DFT code, r²SCAN+rVV10 single point with band energies, 2 runs (18 atoms, 18 k-points): 12 s (bands at 31 k-points) and 14 s (bands at 25 k-points) on 16 vCPUs (Intel Xeon).", "Our DFT code, r²SCAN+rVV10 single point with band energies (18 atoms, 12 k-points, bands at 10 k-points): 19 s on 16 vCPUs (Intel Xeon).", "Our DFT code, r²SCAN+rVV10+SOC single point with band energies (18 atoms, 12 k-points, bands at 10 k-points, with a search for the band edges over many further k-points): 43 s on 16 vCPUs (Intel Xeon).", "Together these used 35 vCPU-minutes."]}}